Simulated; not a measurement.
{"formula": "W2MoAl4Ge2", "space_group": "C2", "property": "orbital make-up of the electronic states", "method": {"name": "r²SCAN, with Löwdin's projections of the states", "program": "our DFT code", "known_error": "In our tests on 61 crystals, our DFT code and VASP agreed within 0.05 eV on a centre and 1 point on a share nine times in ten, but another choice of orbitals often changes a share by 10 to 60% of itself, and typically moves a centre by 0.1 eV, or by 0.3 for an early metal's d and 0.7 for a metal's p."}, "notes": ["Our DFT code projects the states on free atoms' orbitals, made orthogonal by Löwdin's method, and our own script averages over energy, so counts and shares are approximate.", "A shell's centre is the mean energy of the middle 80% of its filled states, over all its element's atoms, and its marks are the means around their 10% and 90% points. Its count includes its share of the bonds, so a formally empty shell has one too.", "Energies are from the Fermi level, and states are counted down to −17 eV. A shell may have gaps between its marks, so its centre is a mean and needn't be a level. Weight in a distant band can pull a mark far out, and the centre too.", "Densities of states are of both spins, and are converged to about 5%, except beside narrow peaks and in dips. Those at the Fermi level are averaged over about 0.1 eV, so beside a steep edge they take in its tail.", "The rest of the states lies in shells that aren't named, such as most elements' outer s, or in no orbital, as between the atoms. Most metals' empty p shells aren't projected on, so their neighbours' counts and shares take in part of that weight.", "These states are calculated without spin–orbit coupling, which would split W 5d."], "structure": {"cell": {"a": 4.819, "b": 8.37, "c": 6.701, "beta": 90.81}, "sites": [["W", "4c", 0.2248, 0, 0.6544], ["Mo", "2a", 0, 0.2337, 0], ["Al", "2a", 0, 0.5654, 0], ["Al", "2a", 0, 0.9014, 0], ["Al", "4c", 0.2345, 0.3288, 0.6713], ["Ge", "4c", 0.2293, 0.6693, 0.6721]], "relaxed_in": "r²SCAN", "starting_structure": "a calculated one, made by putting other elements into a structure from the Materials Project or the Crystallography Open Database and relaxing it with the learned potential PET-OMat"}, "values": {"filled_shells": {"W 5d": {"electrons_per_atom": 5.2, "centre_eV": -2.42, "lower_mark_eV": -5.8, "upper_mark_eV": -0.8}, "Mo 4d": {"electrons_per_atom": 5.6, "centre_eV": -2.17, "lower_mark_eV": -5.3, "upper_mark_eV": -0.7}, "Al 3p": {"electrons_per_atom": 2.1, "centre_eV": -3.89, "lower_mark_eV": -9.4, "upper_mark_eV": -1.0}, "Ge 4s": {"electrons_per_atom": 1.2, "centre_eV": -9.0, "lower_mark_eV": -11.5, "upper_mark_eV": -3.1}, "Ge 4p": {"electrons_per_atom": 2.8, "centre_eV": -4.06, "lower_mark_eV": -7.7, "upper_mark_eV": -1.3}}, "states_at_the_fermi_level_per_eV_per_atom": 0.29, "mean_states_per_eV_per_atom_in_ranges_from_the_fermi_level": {"−1.5 to 0 eV": 0.58, "−0.3 to 0 eV": 0.29, "0 to 0.3 eV": 0.32, "0 to 1.5 eV": 0.29}, "shares_at_the_fermi_level_percent": {"W 5d": 49, "Mo 4d": 28, "Al 3p": 12, "Ge 4p": 4, "Ge 4s": 1, "the rest": 5}, "states_at_the_fermi_level_per_eV_per_atom_of_its_element": {"W 5d": 0.64, "Mo 4d": 0.73, "Al 3p": 0.077, "Ge 4s": 0.014, "Ge 4p": 0.056}}, "ground_state": {"method": "r²SCAN", "program": "our DFT code", "energy_above_hull_meV_per_atom": 55, "magnetic_order": "none"}, "notes_on_the_results": {"notes": ["Within 1.5 eV of the Fermi level the density of states, per eV and atom and averaged over about 0.1 eV, is highest (1.11) at the lower end of that range. Within 1.5 eV of the Fermi level it is lowest (0.020) at the upper end of that range."]}, "run_times": {"this_property": ["Our DFT code, r²SCAN single point with density of states (9 atoms, 486 k-points, 2,560-point k-mesh for the density of states): 58 s on 16 vCPUs (AMD EPYC)."]}}